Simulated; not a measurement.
{"formula": "C12H6N2O4Pb", "space_group": "Pmn2_1", "property": "large polarons", "method": {"name": "r²SCAN+rVV10, by Fröhlich's model and Feynman's solution of it, from the band masses, the Born charges and the vibrations at Γ, with the response to a field in r²SCAN", "program": "dft", "known_error": "In our tests on six simple semiconductors and halides, the electrons' coupling lay within 20% of the value that follows from measurements in five (listed by Devreese, arXiv:cond-mat/0004497) and was half of it in CuCl (whose measured phonon we took from memory), and holes, edges of d or f bands and compounds of Pb, Bi or Po weren't tested."}, "notes": ["Spin–orbit coupling is left out. Where an edge is made of the levels of Pb, other than s levels, it can change that carrier's mass severalfold, and the other values change with the mass.", "Masses are in electron masses, at the polar phonons' energy from each band edge, and α is the Fröhlich coupling. The model leaves out short-range forces, which can trap a carrier whatever its α.", "The remaining notes are on the crystal's structure and ground state.", "The gap in r²SCAN+rVV10 is typically 20 to 30% too narrow, by our tests."], "caution": "Some of these results are doubtful; see the notes after them.", "values": {"electron_frohlich_coupling": 4.76, "electron_polaron_binding_meV": 124, "electron_polaron_mass_m_e": 5.7, "hole_frohlich_coupling": 5.17, "hole_polaron_binding_meV": 137, "hole_polaron_mass_m_e": 8.1, "mean_longitudinal_polar_phonon_meV": 25}, "structure": {"cell": {"a": 14.695, "b": 3.862, "c": 9.051}, "sites": [["Pb", "2a", 0, 0.3403, -0.0239], ["C", "4b", 0.0501, 0.1659, 0.3469], ["C", "4b", 0.0999, 1.03, 0.4644], ["C", "4b", 0.164, 0.6849, 0.8513], ["C", "4b", 0.181, 0.3622, 0.2344], ["C", "4b", 0.1933, 0.0681, 0.4646], ["C", "4b", 0.2358, 0.2419, 0.3492], ["O", "4b", 0.1196, 0.805, 0.9626], ["O", "4b", 0.1298, 0.501, 0.7532], ["N", "4b", 0.0912, 0.3227, 0.2318], ["H", "4b", 0.0676, 0.9009, 0.5565], ["H", "4b", 0.2108, 0.5017, 0.1426], ["H", "4b", 0.2332, -0.0284, 0.5559]], "relaxed_in": "r²SCAN+rVV10", "starting_structure": "a measured one from the Crystallography Open Database"}, "ground_state": {"method": "r²SCAN+rVV10", "program": "dft", "energy_above_hull_meV_per_atom": 209, "magnetic_order": "none"}, "notes_on_the_results": {"notes": ["ε∞ is 3.71 and ε₀ is 7.10, and 1/ε∞ − 1/ε₀, as a mean over directions, is 0.136. The longitudinal polar modes that screen most lie between 12 and 105 meV. One mean stands for them only roughly.", "Electrons, at Γ: the conductivity mass is 1.6, and α uses ⟨√m⟩² = 1.8. Summed over the polar modes, α is 4.76, and with a mean phonon of 24 meV the length √(ħ/2mω) is 9.4 Å. The polaron is bound by 124 meV, and its mass is 5.7.", "Holes, at Γ: the conductivity mass is 2.0, and α uses ⟨√m⟩² = 2.1. Summed over the polar modes, α is 5.17, and with a mean phonon of 24 meV the length √(ħ/2mω) is 8.6 Å. The polaron is bound by 137 meV, and its mass is 8.1.", "The lowest vibration at Γ, at 36 cm⁻¹, is too near zero to tell whether the crystal would distort.", "The remaining notes are on the crystal's structure and ground state.", "The crystal's relaxation moved far from the starting structure.", "Its volume ends 12% smaller and its cell's c ends 11% shorter than in the measured structure from which it began, which is beyond the usual error."]}, "run_times": {"this_property": ["r²SCAN+rVV10 finite-difference Γ-point phonons with their ground state (50 atoms, 36 k-points): 19 min on 16 vCPUs (Intel Xeon).", "r²SCAN DFPT permittivity and Born charges with their ground state (50 atoms, 36 k-points, further k-points of its own for the field's response): 92 s on 16 vCPUs (Intel Xeon).", "r²SCAN+rVV10 single point with band energies (50 atoms, 20 k-points, bands at 56 k-points): 43 s on 16 vCPUs (Intel Xeon).", "Together these used 5.6 vCPU-hours."]}}